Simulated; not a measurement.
{"formula": "SrAg2Zn4", "space_group": "I4/mmm", "property": "Bader charges", "method": {"name": "r²SCAN, with Bader's analysis of the density", "program": "our DFT code", "known_error": "In our tests on over 100 crystals, our DFT code's and VASP's mean charges of an element differed by 0.01 e in the median, and by about 0.3 e at most, in perchlorates, where our DFT code's match a calculation with all the electrons."}, "notes": ["A Bader charge is not an oxidation state: in a salt it's usually smaller, and in an alloy it also counts how the atoms share the space.", "Our own script averages the atoms' charges, and gives any maximum of the density on a bond between two like atoms of a non-metal or metalloid to those atoms.", "Electrons between the atoms, as in an electride, count as an atom's unless the density has a maximum there."], "structure": {"cell": {"a": 6.859, "c": 5.432}, "sites": [["Sr", "2a", 0, 0, 0], ["Ag", "4d", 0, 0.5, 0.25], ["Zn", "8h", 0.3145, 0.3145, 0]], "relaxed_in": "r²SCAN", "starting_structure": "a calculated one from the Alexandria database"}, "values": {"mean_charges_e": {"Sr": 1.3, "Ag": -0.35, "Zn": -0.15}, "mean_basin_volumes_Å3": {"Sr": 18.0, "Ag": 20.1, "Zn": 17.4}}, "ground_state": {"method": "r²SCAN", "program": "our DFT code", "energy_above_hull_meV_per_atom": 67, "magnetic_order": "none"}, "run_times": {"this_property": ["Our DFT code, r²SCAN single point with Bader charges (7 atoms, 9×9×9 k-mesh): 14 s on 4 vCPUs (AMD EPYC)."]}}